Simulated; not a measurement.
{"formula": "K3SmGa3B12S12I", "space_group": "P6_322", "property": "relaxed structure and ground state", "method": {"name": "LDA", "program": "our DFT code", "in_general": "The crystal is relaxed with density functional theory in our DFT code, a plane-wave PAW code, using LDA, the local density approximation, with spin. DFT starts from a learned potential's guess (PET-MAD or PET-OMat) where that lies near the starting structure, and from the starting structure too where the guess goes far. A few collinear magnetic orders are tried wherever a moment survives, and the relaxation keeps the starting symmetry unless such an order lowers it. All this is at 0 K, for perfectly ordered crystals, without zero-point energy, spin–orbit coupling, a Hubbard U or long-range dispersion forces.", "caveats": ["Sm's empty 4f level may really lie below the conduction band, and narrow the gap.", "Holding 4f in the core can leave false steps in formation energy against La and Lu, which keep it in the valence. We haven't measured them in LDA. A frozen 4f shell overstates the lanthanides' contraction. In our r²SCAN tests against measured cells, insulators' volumes were typically 2% too large with Pr or Nd and 1 to 2% too small with Dy to Tm, against 0.5% too large with Y, La or Lu.", "Spin–orbit coupling, which is left out, may narrow this gap. In our tests on 207 iodides, pooled over methods from PBE and r²SCAN to hybrids and G₀W₀, it took 0.2 eV off the gap in the median, and up to 0.5.", "Its PAW files were made for PBE, and in tests two programs' LDA formation energies typically differed by 0.01 eV per atom, and by 0.02 in oxides.", "Our PAW files hold the 4f electrons of Sm in the core, as those of a trivalent ion, so its 4f moments and levels are left out unless a method treats that shell by name."]}, "notes": ["Sm is calculated as trivalent, with its 4f electrons held in the core, so their moment and levels are left out. Its PAW file is pslibrary's, regenerated by Quantum ESPRESSO 7.5's atomic code with an added f projector that was set by agreement with VASP.", "Holding 4f in the core can leave false steps in formation energy against La and Lu, which keep it in the valence. We haven't measured them in LDA. A frozen 4f shell overstates the lanthanides' contraction. In our r²SCAN tests against measured cells, insulators' volumes were typically 2% too large with Pr or Nd and 1 to 2% too small with Dy to Tm, against 0.5% too large with Y, La or Lu. Sm's empty 4f level may really lie below the conduction band, and narrow the gap."], "structure": {"cell": {"a": 12.755, "c": 9.037}, "sites": [["K", "6g", 0.7821, 0, 0], ["Sm", "2c", "1/3", "2/3", 0.25], ["Ga", "6g", 0.4601, 0, 0], ["B", "12i", 0.2046, 0.5365, 0.7846], ["B", "12i", 0.2526, 0.5884, 0.6032], ["S", "12i", 0.067, 0.3912, 0.8188], ["S", "12i", 0.1564, 0.5034, 0.4428], ["I", "2b", 0, 0, 0.25]], "relaxed_in": "LDA", "starting_structure": "a measured one from the Crystallography Open Database", "before_relaxation": {"space_group": "P6_322", "cell": {"a": 12.921, "c": 9.318}, "sites": [["K", "6g", 0.7851, 0, 0], ["Sm", "2c", "1/3", "2/3", 0.25], ["Ga", "6g", 0.4618, 0, 0], ["B", "12i", 0.2034, 0.5358, 0.7832], ["B", "12i", 0.2504, 0.5879, 0.6062], ["S", "12i", 0.0645, 0.393, 0.8205], ["S", "12i", 0.1592, 0.5067, 0.4459], ["I", "2b", 0, 0, 0.25]]}}, "values": {"volume_Å3_per_atom": 19.89, "density_g_per_cm3": 2.92, "formation_energy_eV_per_atom": -0.826, "band_gap_eV": 2.44, "least_direct_gap_eV": 2.51, "magnetic_order_without_4f_moments": "none"}, "measured": ["Measured at an unlisted temperature: a = 12.921 Å and c = 9.318 Å (Guo et al., Chemical Communications, 2009; COD 7104623). The relaxed volume is 5.5% smaller. In the measured cell, the relaxed fractional coordinates put every atom within 0.06 Å of its measured place."], "notes_on_the_results": {"notes": ["Relaxed K₃SmGa₃B₁₂S₁₂I: space group P6_322, 64 atoms in the primitive cell, 19.89 Å³ per atom, 2.92 g/cm³", "Neighbours: K has 6 S (2 at 3.20, 2 at 3.47 and 2 at 3.94 Å) and 2 I at 3.58 Å. Sm has 6 S at 2.79 Å [SmS₆ octahedron, angles 85 to 99°]. Ga has 4 S (2 at 2.22 and 2 at 2.32 Å) [GaS₄ tetrahedron, angles 102 to 117°]. B1 and B2 have 5 B at 1.74 to 1.79 Å and 1 S at 1.83 to 1.86 Å. S1 has 1 B at 1.83 Å, 1 Ga at 2.22 Å (B–S–Ga 95°) and 2 K at 3.47 and 3.94 Å. S2 has 1 B at 1.86 Å, 1 Ga at 2.32 Å (B–S–Ga 95°), 1 Sm at 2.79 Å and 1 K at 3.20 Å. I has 6 K at 3.58 Å. The shortest K–B distance is 4.28 Å.", "Formation energy: −0.826 eV per atom, from bcc K (space group Im-3m), rhombohedral Sm (space group R-3m), α-Ga (space group Cmce), α-rhombohedral B (space group R-3m), orthorhombic S₈ (space group Fddd) and solid I₂ (space group Cmce).", "Magnetism: no moments survive from a start with parallel spins. Sm's 4f moment is left out, since its 4f electrons are held in the core.", "Band gap (LDA): 2.44 eV, indirect, from Γ to a point near k = (0, 0, 0.4). At their nearest, the two edges' k-points lie 0.28 Å⁻¹ apart. The least direct gap is 2.51 eV, at Γ. Spin–orbit coupling, which is left out, may narrow this gap. In our tests on 207 iodides, pooled over methods from PBE and r²SCAN to hybrids and G₀W₀, it took 0.2 eV off the gap in the median, and up to 0.5. Here k is in the reciprocal axes of the conventional cell."]}, "run_times": {"this_calculation": ["The learned potential PET-OMat, first guess at the structure, which DFT may not use (64 atoms): 14 s on 4 vCPUs (Intel Xeon).", "Our DFT code, LDA single point, 2 runs (64 atoms): 29 s (36 k-points) and 35 s (12 k-points, spin-polarised) on 16 vCPUs (AMD EPYC).", "Our DFT code, LDA relaxation (64 atoms, 12 k-points, 7 steps): 2.0 min on 16 vCPUs (AMD EPYC).", "Our DFT code, LDA single point with band energies, 3 runs (64 atoms, 12 k-points): from 30 s (bands at 6 k-points) to 78 s (bands at 28 k-points) on 16 vCPUs (AMD EPYC), summing to 2.6 min.", "Together these used 91 vCPU-minutes."]}}